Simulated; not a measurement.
{"formula": "Sr2Cu2Al", "space_group": "C2/c", "property": "relaxed structure and formation energy", "method": {"name": "r²SCAN", "program": "dft", "known_error": "On alloys and other crystals with few anions or none in our tests, it missed measured formation enthalpies by 0.05 eV per atom and volumes by 1.5% on average. Its competing phases and elements may have used any of our builds. Put on one zero, their energies agreed within 0.13 meV per atom in nine of ten, but about one magnetic run in fifty ended in another state."}, "notes": ["A learned potential took the relaxation's first steps, and DFT finished it. No distortion of lower symmetry was looked for, except any that an order of spins or orbitals brings, so the crystal may be unstable against one.", "The hull is built from a list of measured and predicted phases of these elements, in the same method. Most of those were relaxed by a learned potential and then loosely by DFT, which in a few left the potential's cell as it was.", "In our tests the cohesive energies of 22 transition metals missed by 0.4 eV per atom on average, and a compound carries its elements' errors in proportion.", "The states at the Fermi level are averaged over about 0.1 eV.", "The formation energy is relative to fcc Sr (ferromagnetic in r²SCAN, unlike the real metal; the moments lower that metal by about 8 meV per Sr atom), fcc Cu and fcc Al."], "caution": "Some of these results are doubtful; see the notes after them.", "values": {"formation_energy_eV_per_atom": -0.136, "energy_above_hull_meV_per_atom": 70, "cohesive_energy_eV_per_atom": 3.13, "band_gap_eV": 0.0, "states_at_fermi_level_per_eV_per_atom": 0.59, "unenhanced_sommerfeld_coefficient_mJ_per_K2_per_mol_of_atoms": 1.38, "density_g_per_cm3": 4.39, "volume_Å3_per_atom": 24.91, "magnetic_order": "none", "dimensions_of_bonding": 3, "is_polar": false, "nearest_neighbours_Å": {"Cu–Al": 2.5, "Sr–Cu": 3.22}, "neighbours": {"Sr": "6 Cu at 3.22 to 3.41 Å, 4 Al at 3.48 to 3.72 Å and 5 Sr at 3.74 to 3.92 Å", "Cu": "2 Al at 2.50 and 2.53 Å, 1 Cu at 2.54 Å and 6 Sr at 3.22 to 3.41 Å", "Al": "4 Cu (2 at 2.50 and 2 at 2.53 Å) and 8 Sr at 3.48 to 3.72 Å [icosahedron]"}, "lowest_mixture_of_other_formulas": [{"formula": "SrCu2Al", "space_group": "R-3m", "share_of_atoms": 0.8, "formation_energy_eV_per_atom": -0.258, "structure_is_by_analogy": true}, {"formula": "Sr", "share_of_atoms": 0.2}], "energy_above_that_mixture_meV_per_atom": 70}, "structure": {"cell": {"a": 10.353, "b": 6.039, "c": 8.15, "beta": 102.09}, "sites": [["Sr", "8f", 0.1561, 0.1146, 0.1562], ["Cu", "8f", 0.1058, 0.393, 0.5015], ["Al", "4e", 0, 0.623, 0.25]], "relaxed_in": "r²SCAN", "before_relaxation": {"source": "a calculated one from the Alexandria database", "space_group": "C2/c", "cell": {"a": 10.288, "b": 6.017, "c": 8.303, "beta": 102.06}, "sites": [["Sr", "8f", 0.1551, 0.1164, 0.1553], ["Cu", "8f", 0.1089, 0.3865, 0.5021], ["Al", "4e", 0, 0.6166, 0.25]]}}, "notes_on_the_results": {"notes": ["Another structure of this formula, one from Alexandria in space group R-3m, lies 49 meV per atom below the crystal. That structure has a formation energy of −0.185 eV per atom and 29.2 Å³ per atom, and is listed with 5 atoms in its primitive cell. On its own mesh of k-points, that structure's gap is zero in r²SCAN.", "No lower state came from starting with parallel spins."]}, "run_times": {"relaxation_and_ground_state": ["The learned potential PET-MAD, first guess at the structure, which DFT may not use (10 atoms): 8 s on 4 vCPUs (AMD EPYC).", "r²SCAN single point, 2 runs (10 atoms): 16 s (144 k-points, light settings) and 27 s (48 k-points, spin-polarised) on 4 vCPUs (Intel Xeon).", "r²SCAN single point, 3 runs (10 atoms): from 8 s to 12 s (both of those: 144 k-points, spin-polarised, light settings) on 16 vCPUs, summing to 31 s.", "r²SCAN relaxation (10 atoms, 144 k-points, 5 steps): 5 s on 16 vCPUs (AMD EPYC).", "r²SCAN single point with band energies (10 atoms, 192 k-points, bands at 268 k-points): 20 s on 16 vCPUs (Intel Xeon).", "Together these used 18 vCPU-minutes."]}}